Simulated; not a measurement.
{"formula": "ZrO2", "space_group": "P4_2/nmc", "property": "spin–orbit splittings at the band edges", "method": {"name": "r²SCAN with spin–orbit coupling", "program": "dft", "known_error": "In our tests on 11 semiconductors with no atom heavier than tellurium, r²SCAN's split-off energies were typically 5% under the measured ones (in Carrier and Wei, arXiv:cond-mat/0403409), while its gaps are usually too narrow, and its spin splittings have had only one test against measurement (Sakano et al., arXiv:1205.3005)."}, "notes": ["The bands, and so the gap, were made self-consistent with spin–orbit coupling, with no atom moved.", "The crystal has an inversion, which with time reversal keeps every level twofold, so no band's spins are split.", "Coordinates of k are in the reciprocal axes of the conventional cell.", "The remaining notes are on the crystal's structure and ground state.", "The gap in r²SCAN is typically 20 to 30% too narrow, by our tests."], "values": {"r²SCAN_gap_without_the_coupling_eV": 4.6, "r²SCAN_gap_with_the_coupling_eV": 4.6, "valence_top_at": "near k = (0.23, 0.22, 0)", "conduction_bottom_at": "Γ", "valence_spin_splitting_meV": 0, "valence_spin_splitting_coefficient_α_eV_Å": 0, "conduction_spin_splitting_meV": 0, "conduction_spin_splitting_coefficient_α_eV_Å": 0}, "measured": ["Measured: band gap 5.8 eV (tetragonal)."], "structure": {"origin_choice": 2, "cell": {"a": 3.601, "c": 5.228}, "sites": [["Zr", "2a", 0.75, 0.25, 0.75], ["O", "4d", 0.25, 0.25, 0.0532]], "relaxed_in": "r²SCAN", "starting_structure": "a calculated one from the Materials Project"}, "ground_state": {"method": "r²SCAN", "program": "dft", "energy_above_hull_meV_per_atom": 27, "magnetic_order": "none"}, "notes_on_the_results": {"notes": ["Without the coupling, neither edge is a threefold level that lies clear of the other bands, so no split-off energy is given.", "The remaining notes are on the crystal's structure and ground state.", "The crystal lies 27 meV per atom above another structure of this formula, a measured one (COD 2300296) in space group P2_1/c."]}, "run_times": {"this_property": ["r²SCAN+SOC single point with band energies (6 atoms, 150 k-points, with a search for the band edges): 30 s on 16 vCPUs (Intel Xeon)."]}}